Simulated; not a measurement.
{"material": "Al(001) on LiF(001) (rock salt structure)", "family": "metal films on oxides and halides", "design": {"metal": "Al(001)", "substrate": "LiF(001)"}, "interface": "Al(001) on LiF(001) (rock salt structure)", "metal_structure": "fcc", "model": "A clean film on a clean face, at 0 K. It is strained to a common cell with at least six of its atoms to a layer, and never to a smaller one or a multiple of that, even where the two lattices match, so it usually meets the face at many different sites. The work of adhesion is the work to part them, or twice the metal's surface energy if that is less. The contact angle follows from it by the Young–Dupré equation.", "method": "r²SCAN+rVV10 with PAW at 450 eV, in the DFT code. The learned potential PET-MAD searched for the face's reconstruction and the film's placing, and DFT relaxed the lowest that it found, with the ceramic's lower half held and the film's outer layers rigid. There is no dipole correction. Each material's crystal and surface energy, and an insulator's band edges, were calculated once beforehand, and aren't among this design's timed runs.", "check_against_measurements": {"summary": "The work of adhesion was compared with published wetting, mostly read at second hand (Harding 1970, Ogino 1973, Li 1992, Gladkikh 2015, and others). Nearly all is of liquid drops, whose works were divided by 0.78, the median ratio of the liquids' measured tensions to the calculated surface energies. On 46 pairs, changes were 0.73 J/m² off, against 0.84 for predicting none, but changes of substrate alone were no better than predicting none, and Fe, Co and Ni on silica came out about 1 J/m² too low. So the least change is supported only for a change of metal. A single contact angle, fitted to all pairs, does better, at 0.60. Pairs that reacted in the laboratory were left out, though some are allowed here, such as Ti on MgO. The angle was not scored, and the height and the barrier are unchecked. Three pairs that were found later, on Y₂O₃ and BaTiO₃, were missed by 0.4 to 0.6 J/m², and leave those figures nearly as they are. Only 16 of the listed crystals were compared, so the rest are unchecked, as are films of Sb, Bi and compounds.", "properties": {"work of adhesion": {"bar": "missed, with an error in a change of 0.73 J/m² where at most 0.45 was allowed, and 73% of signs right where 80% were needed", "least_change_taken_as_resolved": "0.8 J/m²"}}, "failed": {"a work of adhesion's change between two substrates": "an error in a change of 0.68 J/m², against a bar of 0.45 and 0.60 for predicting no change"}}, "work_of_adhesion_J_per_m2": 0.19, "work_to_part_J_per_m2": 0.19, "work_to_part_before_sides_relax_J_per_m2": 0.61, "work_to_part_by_PET_MAD_J_per_m2": 0.22, "contact_angle_degrees": 147, "metal_surface_energy_J_per_m2": 1.2, "ceramic_surface_energy_mean_of_both_faces_J_per_m2": 0.54, "first_layer_above_highest_ceramic_atom_angstrom": 2.46, "first_layer_to_nearest_ceramic_atom": {"Al–F": {"least_angstrom": 1.96, "mean_angstrom": 3.19}, "Al–Li": {"least_angstrom": 3.15, "mean_angstrom": 3.26}}, "in_the_top_angstrom_of_a_cell_of_the_bare_face": "1 F and 1 Li", "area_angstrom2": 71.0, "film_principal_strains": [0.0528, -0.0578], "angle_as_laid_between_film_shortest_in_plane_bond_and_face_shortest_repeat_degrees": 32.0, "k_mesh": [4, 2, 1], "electron_barrier_with_HSE06_edges_eV": 5.12, "ceramic_HSE06_gap_on_its_mesh_eV": 11.8, "barrier_range_over_the_middle_atoms_eV": 0.35, "barrier_definition": "The bulk's HSE06 conduction edge, lined up on the electrostatic potential at the slab's middle atoms, less the slab's r²SCAN+rVV10 Fermi level. The range is the span of those atoms' line-ups. That span is between single sites of a thin, relaxed slab, and isn't the mean's error. In 173 test designs the innermost atoms alone moved the mean by at most about 0.25 eV.", "bulk_HSE06_and_r2SCAN_edges_seconds_on_16_CPUs": 9, "structure_relaxed_by_PET_MAD": {"cell_angstrom": [[2.81, 5.619, 0.0], [-11.238, 2.81, 0.0], [0.0, 0.0, 28.363]], "elements": ["F", "F", "F", "F", "F", "F", "F", "F", "F", "Li", "Li", "Li", "Li", "Li", "Li", "Li", "Li", "Li", "F", "F", "F", "F", "F", "F", "F", "F", "F", "Li", "Li", "Li", "Li", "Li", "Li", "Li", "Li", "Li", "F", "F", "F", "F", "F", "F", "F", "F", "F", "Li", "Li", "Li", "Li", "Li", "Li", "Li", "Li", "Li", "F", "F", "F", "F", "F", "F", "F", "F", "F", "Li", "Li", "Li", "Li", "Li", "Li", "Li", "Li", "Li", "F", "F", "F", "F", "F", "F", "F", "F", "F", "Li", "Li", "Li", "Li", "Li", "Li", "Li", "Li", "Li", "Al", "Al", "Al", "Al", "Al", "Al", "Al", "Al", "Al", "Al", "Al", "Al", "Al", "Al", "Al", "Al", "Al", "Al", "Al", "Al", "Al", "Al", "Al", "Al", "Al", "Al", "Al", "Al", "Al", "Al", "Al", "Al", "Al", "Al", "Al", "Al"], "positions_angstrom": [[-7.024, 4.216, 5.5], [-7.024, 7.026, 5.5], [-4.215, 4.216, 5.5], [-4.215, 7.026, 5.5], [-1.405, 4.216, 5.5], [-4.215, 1.407, 5.5], [-9.834, 4.216, 5.5], [1.404, 4.216, 5.5], [-1.405, 1.407, 5.5], [-8.428, 2.812, 5.559], [-8.428, 5.622, 5.559], [-5.619, 2.812, 5.559], [-5.619, 5.622, 5.559], [-2.809, 2.812, 5.559], [-2.809, 5.622, 5.559], [0.0, 0.003, 5.559], [0.0, 2.812, 5.559], [0.0, 5.622, 5.559], [-8.428, 2.812, 7.512], [-8.428, 5.621, 7.512], [-5.619, 2.812, 7.512], [-5.619, 5.621, 7.512], [-2.809, 2.812, 7.512], [-2.809, 5.621, 7.512], [0.0, 0.002, 7.512], [0.0, 2.812, 7.512], [0.0, 5.621, 7.512], [-7.023, 4.216, 7.5], [-7.023, 7.026, 7.5], [-4.214, 4.216, 7.5], [-4.214, 7.026, 7.5], [-1.404, 4.216, 7.5], [-4.214, 1.407, 7.5], [-9.833, 4.216, 7.5], [1.405, 4.216, 7.5], [-1.404, 1.407, 7.5], [-7.024, 4.214, 9.497], [-7.024, 7.024, 9.497], [-4.214, 4.214, 9.497], [-4.214, 7.024, 9.497], [-1.405, 4.214, 9.497], [-4.214, 1.405, 9.497], [-9.833, 4.214, 9.497], [1.405, 4.214, 9.497], [-1.405, 1.405, 9.497], [-8.428, 2.81, 9.497], [-8.428, 5.619, 9.497], [-5.619, 2.81, 9.497], [-5.619, 5.619, 9.497], [-2.81, 2.81, 9.497], [-2.81, 5.619, 9.497], [0.0, 0.0, 9.497], [0.0, 2.81, 9.497], [0.0, 5.619, 9.497], [-8.4, 2.823, 11.557], [-8.409, 5.586, 11.559], [-5.637, 2.832, 11.567], [-5.641, 5.587, 11.569], [-2.782, 2.842, 11.574], [-2.786, 5.596, 11.57], [2.81, 5.623, 11.53], [-0.02, 2.848, 11.562], [-0.025, 5.611, 11.554], [-7.026, 4.209, 11.348], [-7.035, 7.012, 11.478], [-4.214, 4.215, 11.5], [-4.214, 7.032, 11.484], [-1.402, 4.223, 11.344], [-4.214, 1.402, 11.484], [-9.828, 4.207, 11.478], [1.399, 4.229, 11.476], [-1.393, 1.423, 11.481], [-7.041, 4.116, 14.215], [-7.04, 6.971, 13.508], [-4.205, 4.215, 13.538], [-4.217, 7.05, 13.506], [-1.35, 4.303, 14.221], [-4.208, 1.378, 13.508], [-9.802, 4.204, 13.512], [1.374, 4.244, 13.509], [-1.387, 1.47, 13.518], [-8.522, 2.729, 13.497], [-8.52, 5.707, 13.504], [-5.55, 2.746, 13.525], [-5.547, 5.683, 13.52], [-2.873, 2.75, 13.527], [-2.877, 5.686, 13.524], [2.806, 5.631, 13.487], [0.085, 2.745, 13.51], [0.094, 5.714, 13.497], [-15.591, 12.493, 16.091], [-17.05, 14.794, 16.809], [-11.76, 11.304, 16.842], [-13.382, 13.856, 16.839], [-17.631, 10.819, 16.808], [-8.135, 10.466, 16.805], [-9.642, 12.808, 16.102], [-13.965, 9.756, 16.814], [-10.31, 8.756, 16.803], [-15.835, 10.26, 18.829], [-17.386, 12.761, 18.788], [-12.113, 9.301, 18.838], [-13.706, 11.85, 18.774], [-15.224, 14.338, 18.839], [-8.354, 8.393, 18.803], [-9.921, 10.861, 18.851], [-11.445, 13.331, 18.78], [-7.759, 12.45, 18.803], [-15.536, 12.29, 20.868], [-17.097, 14.787, 20.868], [-11.79, 11.353, 20.868], [-13.351, 13.85, 20.868], [-17.721, 10.729, 20.868], [-8.044, 10.416, 20.868], [-9.605, 12.914, 20.868], [-13.975, 9.792, 20.868], [-10.229, 8.856, 20.868], [-15.848, 10.26, 22.863], [-17.409, 12.758, 22.863], [-12.102, 9.324, 22.863], [-13.663, 11.821, 22.863], [-15.224, 14.318, 22.863], [-8.356, 8.387, 22.863], [-9.917, 10.885, 22.863], [-11.478, 13.382, 22.863], [-7.732, 12.446, 22.863]]}, "structure_relaxed_by_DFT": {"cell_angstrom": [[2.81, 5.619, 0.0], [-11.238, 2.81, 0.0], [0.0, 0.0, 28.363]], "elements": ["F", "F", "F", "F", "F", "F", "F", "F", "F", "Li", "Li", "Li", "Li", "Li", "Li", "Li", "Li", "Li", "F", "F", "F", "F", "F", "F", "F", "F", "F", "Li", "Li", "Li", "Li", "Li", "Li", "Li", "Li", "Li", "F", "F", "F", "F", "F", "F", "F", "F", "F", "Li", "Li", "Li", "Li", "Li", "Li", "Li", "Li", "Li", "F", "F", "F", "F", "F", "F", "F", "F", "F", "Li", "Li", "Li", "Li", "Li", "Li", "Li", "Li", "Li", "F", "F", "F", "F", "F", "F", "F", "F", "F", "Li", "Li", "Li", "Li", "Li", "Li", "Li", "Li", "Li", "Al", "Al", "Al", "Al", "Al", "Al", "Al", "Al", "Al", "Al", "Al", "Al", "Al", "Al", "Al", "Al", "Al", "Al", "Al", "Al", "Al", "Al", "Al", "Al", "Al", "Al", "Al", "Al", "Al", "Al", "Al", "Al", "Al", "Al", "Al", "Al"], "positions_angstrom": [[-7.024, 4.216, 5.5], [-7.024, 7.026, 5.5], [-4.215, 4.216, 5.5], [-4.215, 7.026, 5.5], [-1.405, 4.216, 5.5], [-4.215, 1.407, 5.5], [-9.834, 4.216, 5.5], [1.404, 4.216, 5.5], [-1.405, 1.407, 5.5], [-8.428, 2.812, 5.559], [-8.428, 5.622, 5.559], [-5.619, 2.812, 5.559], [-5.619, 5.622, 5.559], [-2.809, 2.812, 5.559], [-2.809, 5.622, 5.559], [0.0, 0.003, 5.559], [0.0, 2.812, 5.559], [0.0, 5.622, 5.559], [-8.428, 2.812, 7.512], [-8.428, 5.621, 7.512], [-5.619, 2.812, 7.512], [-5.619, 5.621, 7.512], [-2.809, 2.812, 7.512], [-2.809, 5.621, 7.512], [0.0, 0.002, 7.512], [0.0, 2.812, 7.512], [0.0, 5.621, 7.512], [-7.023, 4.216, 7.5], [-7.023, 7.026, 7.5], [-4.214, 4.216, 7.5], [-4.214, 7.026, 7.5], [-1.404, 4.216, 7.5], [-4.214, 1.407, 7.5], [-9.833, 4.216, 7.5], [1.405, 4.216, 7.5], [-1.404, 1.407, 7.5], [-7.024, 4.214, 9.497], [-7.024, 7.024, 9.497], [-4.214, 4.214, 9.497], [-4.214, 7.024, 9.497], [-1.405, 4.214, 9.497], [-4.214, 1.405, 9.497], [-9.833, 4.214, 9.497], [1.405, 4.214, 9.497], [-1.405, 1.405, 9.497], [-8.428, 2.81, 9.497], [-8.428, 5.619, 9.497], [-5.619, 2.81, 9.497], [-5.619, 5.619, 9.497], [-2.81, 2.81, 9.497], [-2.81, 5.619, 9.497], [0.0, 0.0, 9.497], [0.0, 2.81, 9.497], [0.0, 5.619, 9.497], [-8.4, 2.822, 11.511], [-8.406, 5.585, 11.512], [-5.637, 2.832, 11.52], [-5.64, 5.587, 11.523], [-2.782, 2.84, 11.521], [-2.785, 5.596, 11.519], [2.812, 5.619, 11.483], [-0.018, 2.843, 11.513], [-0.022, 5.605, 11.51], [-7.024, 4.209, 11.384], [-7.03, 7.015, 11.508], [-4.21, 4.214, 11.522], [-4.213, 7.022, 11.511], [-1.4, 4.219, 11.384], [-4.209, 1.404, 11.51], [-9.831, 4.206, 11.502], [1.409, 4.221, 11.501], [-1.392, 1.413, 11.504], [-7.046, 4.137, 14.13], [-7.034, 6.972, 13.46], [-4.205, 4.213, 13.484], [-4.213, 7.045, 13.457], [-1.353, 4.292, 14.14], [-4.204, 1.382, 13.454], [-9.803, 4.197, 13.458], [1.387, 4.23, 13.456], [-1.385, 1.456, 13.463], [-8.503, 2.733, 13.544], [-8.497, 5.68, 13.558], [-5.55, 2.75, 13.566], [-5.56, 5.67, 13.584], [-2.858, 2.755, 13.586], [-2.866, 5.677, 13.576], [2.815, 5.618, 13.542], [0.077, 2.748, 13.558], [0.086, 5.694, 13.543], [-15.591, 12.476, 16.083], [-17.071, 14.818, 16.747], [-11.784, 11.334, 16.785], [-13.379, 13.85, 16.774], [-17.632, 10.792, 16.735], [-8.111, 10.433, 16.746], [-9.654, 12.823, 16.094], [-13.979, 9.774, 16.731], [-10.331, 8.798, 16.732], [-15.838, 10.251, 18.771], [-17.383, 12.75, 18.72], [-12.127, 9.319, 18.777], [-13.72, 11.856, 18.719], [-15.235, 14.336, 18.77], [-8.363, 8.392, 18.752], [-9.926, 10.868, 18.778], [-11.446, 13.337, 18.726], [-7.776, 12.46, 18.726], [-15.544, 12.289, 20.774], [-17.105, 14.786, 20.774], [-11.798, 11.353, 20.774], [-13.359, 13.85, 20.774], [-17.729, 10.728, 20.774], [-8.052, 10.416, 20.774], [-9.613, 12.913, 20.774], [-13.983, 9.792, 20.774], [-10.237, 8.855, 20.774], [-15.856, 10.26, 22.769], [-17.417, 12.757, 22.769], [-12.11, 9.323, 22.769], [-13.671, 11.821, 22.769], [-15.232, 14.318, 22.769], [-8.364, 8.387, 22.769], [-9.925, 10.884, 22.769], [-11.486, 13.382, 22.769], [-7.74, 12.445, 22.769]]}, "notes_on_the_results": {"warnings": ["The ceramic's highest atom, from which the height is taken, is one F that stands 0.66 Å higher than the top of the bare face. It needn't have risen alone."]}, "run_times": ["search of a film's placings with PET-MAD (126 atoms): 91 s on 16 vCPUs (AMD EPYC).", "r²SCAN+rVV10 relaxation of a slab, 5 runs (36 to 126 atoms): 25 to 273 s each on 16 vCPUs (AMD EPYC, Intel Xeon).", "r²SCAN+rVV10 levels of a slab (126 atoms): 27 s on 16 vCPUs (AMD EPYC)."]}